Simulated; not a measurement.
{"formula": "ThSe", "space_group": "Fm-3m", "property": "electron–phonon coupling and superconductivity", "method": {"name": "Harmonic phonons and their coupling to the electrons by linear response in PBEsol, with spin–orbit coupling, and then the isotropic Eliashberg equations, with an assumed μ* of 0.13, the conventional value (arXiv:cond-mat/9604124), which we take at the phonons' root mean square energy", "program": "dft", "known_error": "In our tests on 11 heavy superconductors it gave 0.4 to 3.4 times the measured transition temperatures, and typically 0.8 times."}, "notes": ["The mesh of phonons stands for a supercell 12 Å wide. The electrons' smearing of 0.4 eV, with which the phonons were calculated, can hide a weak charge-density wave. For the sums over the Fermi surface, the phonons and their coupling were interpolated onto a much denser mesh.", "A transition temperature of zero means that none was found down to 0.1 K.", "It's in PBEsol since we don't run r²SCAN's linear response with spin–orbit coupling.", "The remaining notes are on the crystal's structure and ground state.", "A real form can lie above another if it is made at high pressure or temperature. DFT can also misrank two forms, as r²SCAN puts rutile above anatase, and hcp Co above bcc."], "caution": "Some of these results are doubtful; see the notes after them.", "values": {"electron_phonon_coupling_lambda": 0.34, "lambda_by_the_element_that_moves": {"Th": 0.25, "Se": 0.09}, "three_lowest_branches_share_of_lambda_percent": 88, "most_strongly_coupled_share_of_the_zone_that_gives_half_of_lambda_percent": 30, "superconducting_temperature_K": 0.0, "superconducting_temperature_at_other_mu_star_K": {"0.10": 0, "0.16": 0}, "superconducting_temperature_anisotropic_K": 0.0, "sommerfeld_coefficient_with_phonon_enhancement_mJ_per_K2_per_mol_of_formula_units": 4.5, "states_of_both_spins_at_fermi_level_per_eV_per_atom": 0.71, "plasma_energy_eV": 5.5, "root_mean_square_fermi_speed_1e6_m_per_s": 0.64, "coupling_weighted_logarithmic_mean_phonon_energy_meV": 7.1, "coupling_weighted_root_mean_square_phonon_energy_meV": 11, "lambda_times_mean_square_phonon_energy_meV2": 42, "phonon_energy_below_which_half_of_lambda_lies_meV": 7.4, "highest_phonon_energy_meV": 25}, "measured": ["Measured: superconducting temperature 1.7 K."], "structure": {"cell": {"a": 5.922}, "sites": [["Th", "4a", 0, 0, 0], ["Se", "4b", 0.5, 0.5, 0.5]], "relaxed_in": "r²SCAN+rVV10", "starting_structure": "a measured one from the Crystallography Open Database"}, "ground_state": {"method": "r²SCAN+rVV10", "program": "dft", "energy_above_hull_meV_per_atom": 7, "magnetic_order": "none"}, "notes_on_the_results": {"notes": ["A separate calculation in r²SCAN, without spin–orbit coupling, found an imaginary harmonic phonon, of 5.0i meV. So the crystal may distort, or its softest phonons may depend much on the method or the meshes, and these values may be well off.", "The values aren't for the structure given, but for the one to which it relaxes again in PBEsol without dispersion forces or spin–orbit coupling, where its volume is 2.5% smaller.", "With an eighth of the points on the mesh for the Fermi surface, λ comes out 1% higher. The full mesh's density of states is within 3% of the converged one. The phonons' own mesh wasn't refined. The phonons were calculated directly at none of the wavevectors that would double the primitive cell, so an instability there could be missed.", "The remaining notes are on the crystal's structure and ground state.", "The crystal lies 7 meV per atom above another structure of this formula, one from our own calculations in space group P4/nmm."]}, "run_times": {"this_property": ["PBEsol single point (2 atoms, 6×6×6 k-mesh): 4 s on 4 vCPUs (Intel Xeon).", "PBEsol relaxation, 2 runs (2 atoms): 6 s (16×16×16 k-mesh, 3 steps) and 10 s (12×12×12 k-mesh, 4 steps) on 4 vCPUs (Intel Xeon).", "PBEsol+SOC DFPT electron–phonon coupling with its ground state, Boltzmann resistivity and Eliashberg equations (2 atoms, 9×9×9 k-mesh, 3×3×3 q-mesh, 24×24×24 fine k- and q-mesh): 26 min on 16 vCPUs (Intel Xeon).", "Together these used 7.0 vCPU-hours."]}}